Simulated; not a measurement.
{"series": "Capture at the (+3/+2) level of H_i in crystalline InGaZnO₄, with Ga and Zn ordered in rows, alone and with a neighbouring defect", "what_changes": "the neighbour", "about": "These values are gathered from the members' own records, and the series may have further members that aren't given here. A pair of members is compared in the methods that have both. The methods disagree on it if two put it in opposite orders, each by more than any stated margin, and it's otherwise too close to tell if one is within that margin. Signs are counted likewise. A percentage is null where the mean size is within the margin. Agreement between methods doesn't show that they're right.", "quantities": [{"quantity": "the level above the valence band, in eV", "methods_and_checks": ["DFT, in supercells of 120 to 224 sites, with the screened hybrid HSE06, r²SCAN with 1/ε∞ of exact exchange (DD-r²SCAN), the middle-range hybrid HISS and plain r²SCAN. Each has its own band edges and its own curves, along the line between the two charges' minima. A small v is a vacancy. HSE06's levels passed their lab check, missing 55 measured ones, mostly in Si, Ge and GaN, by 0.13 eV on average (10% of the gap), while HISS's and r²SCAN's failed it. HSE06's differences within a host missed by 0.14 eV, nearly their own mean size, its only three in oxides were about 0.4 eV too shallow, and no gate oxide or silicon nitride was checked."], "members": [{"member": "v_O–H_i", "note": "It lies on site 2 of O's 4 kinds (1 Ga and 3 In at a mean 2.15 Å in the crystal). +2 is never the stable charge. Its own record has further notes.", "HSE06": 2.62, "HISS": 3.35, "r²SCAN": 1.57}, {"member": "N_O–H_i", "note": "It lies on site 3 of O's 4 kinds (2 Ga and 2 Zn at a mean 2.03 Å in the crystal). +3 is never the stable charge. +2 is never the stable charge. Its own record has further notes. It's outside the gap in r²SCAN.", "r²SCAN": -0.01}, {"member": "W_In–H_i", "note": "It lies on site 1 of In's 2 kinds (6 O at a mean 2.19 Å in the crystal). Its own record has further notes.", "HSE06": 2.44, "DD-r²SCAN": 2.83, "HISS": 2.84, "r²SCAN": 1.57}]}, {"quantity": "the mean of the two charges' relaxation energies, in eV", "methods_and_checks": ["DFT, in supercells of 120 to 224 sites, with the screened hybrid HSE06, r²SCAN with 1/ε∞ of exact exchange (DD-r²SCAN), the middle-range hybrid HISS and plain r²SCAN. Each has its own band edges and its own curves, along the line between the two charges' minima. A small v is a vacancy. These missed their lab check: 20 in HSE06, mostly in GaN, were too large by 0.17 eV on average (53% of their mean), as an offset and not a factor, though changes within a host were good to 28%."], "members": [{"member": "v_O–H_i", "note": "It lies on site 2 of O's 4 kinds (1 Ga and 3 In at a mean 2.15 Å in the crystal). +2 is never the stable charge. Its own record has further notes. HSE06's, HISS's and r²SCAN's rest on an extended curve.", "HSE06": 0.8, "HISS": 1.01}, {"member": "N_O–H_i", "note": "It lies on site 3 of O's 4 kinds (2 Ga and 2 Zn at a mean 2.03 Å in the crystal). +3 is never the stable charge. +2 is never the stable charge. Its own record has further notes. r²SCAN's rests on an extended curve.", "HSE06": 1.41, "r²SCAN": 1.22}, {"member": "W_In–H_i", "note": "It lies on site 1 of In's 2 kinds (6 O at a mean 2.19 Å in the crystal). Its own record has further notes. HSE06's and r²SCAN's rest on an extended curve.", "HSE06": 0.9, "DD-r²SCAN": 0.97, "HISS": 1.01, "r²SCAN": 0.74}]}, {"quantity": "the classical barrier to capturing an electron, in eV, where the level is in the gap and the curves give one under 2.5", "methods_and_checks": ["DFT, in supercells of 120 to 224 sites, with the screened hybrid HSE06, r²SCAN with 1/ε∞ of exact exchange (DD-r²SCAN), the middle-range hybrid HISS and plain r²SCAN. Each has its own band edges and its own curves, along the line between the two charges' minima. A small v is a vacancy. These missed their lab check: half of 16 in HSE06 were 0.12 to 2.3 eV where the measured activation energy is under 0.09, so a high one doesn't show that the real capture is slow."], "members": [{"member": "v_O–H_i", "note": "It lies on site 2 of O's 4 kinds (1 Ga and 3 In at a mean 2.15 Å in the crystal). +2 is never the stable charge. Its own record has further notes. HSE06's, HISS's and r²SCAN's rest on an extended curve.", "HSE06": 0.03, "HISS": 0.01, "r²SCAN": 0.06}, {"member": "N_O–H_i", "note": "It lies on site 3 of O's 4 kinds (2 Ga and 2 Zn at a mean 2.03 Å in the crystal). +3 is never the stable charge. +2 is never the stable charge. Its own record has further notes.", "HSE06": 0.05}, {"member": "W_In–H_i", "note": "It lies on site 1 of In's 2 kinds (6 O at a mean 2.19 Å in the crystal). Its own record has further notes. HSE06's, DD-r²SCAN's, HISS's and r²SCAN's rest on an extended curve.", "HSE06": 0.03, "DD-r²SCAN": 0.02, "HISS": 0.01, "r²SCAN": 0.08}], "agreement": {"margin": 0.03, "all methods": {"on_each_member's_sign": {"agree": 0, "disagree": 0, "too_close_to_tell": 2}, "on_each_pair's_order": {"agree": 0, "disagree": 0, "too_close_to_tell": 1}}, "HISS against HSE06": {"on_each_member's_sign": {"agree": 0, "disagree": 0, "too_close_to_tell": 2}, "on_each_pair's_order": {"agree": 0, "disagree": 0, "too_close_to_tell": 1}, "mean_difference": -0.02, "mean_absolute_difference_as_percent_of_the_mean_size": null, "mean_absolute_difference_in_changes_between_members_as_percent_of_their_mean_size": null}, "r²SCAN against HSE06": {"on_each_member's_sign": {"agree": 0, "disagree": 0, "too_close_to_tell": 2}, "on_each_pair's_order": {"agree": 0, "disagree": 0, "too_close_to_tell": 1}, "mean_difference": 0.04, "mean_absolute_difference_as_percent_of_the_mean_size": null, "mean_absolute_difference_in_changes_between_members_as_percent_of_their_mean_size": null}}}, {"quantity": "the classical barrier to capturing a hole, in eV, where the level is in the gap and the curves give one under 2.5", "methods_and_checks": ["DFT, in supercells of 120 to 224 sites, with the screened hybrid HSE06, r²SCAN with 1/ε∞ of exact exchange (DD-r²SCAN), the middle-range hybrid HISS and plain r²SCAN. Each has its own band edges and its own curves, along the line between the two charges' minima. A small v is a vacancy. These missed their lab check: half of 16 in HSE06 were 0.12 to 2.3 eV where the measured activation energy is under 0.09, so a high one doesn't show that the real capture is slow."], "members": [{"member": "v_O–H_i", "note": "It lies on site 2 of O's 4 kinds (1 Ga and 3 In at a mean 2.15 Å in the crystal). +2 is never the stable charge. Its own record has further notes."}, {"member": "N_O–H_i", "note": "It lies on site 3 of O's 4 kinds (2 Ga and 2 Zn at a mean 2.03 Å in the crystal). +3 is never the stable charge. +2 is never the stable charge. Its own record has further notes.", "HSE06": 0.03}, {"member": "W_In–H_i", "note": "It lies on site 1 of In's 2 kinds (6 O at a mean 2.19 Å in the crystal). Its own record has further notes. DD-r²SCAN's and HISS's rest on an extended curve."}]}]}